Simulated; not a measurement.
{"formula": "NiFeTeO6", "space_group": "P4_2nm", "property": "magnetic ground state among collinear orders", "method": {"name": "r²SCAN+U (U = 2.4 eV on Ni and 2.5 eV on Fe)", "program": "dft", "known_error": "On oxides and halides with a U in our tests, it told rightly whether a magnet has a net moment or is an antiferromagnet in 158 of 184, missed measured ordered moments by 0.3 μB on average, and gave an order to 10 of 11 that really have none. Its competing phases and elements may have used one too. Put on one zero, their energies agreed within 0.13 meV per atom in nine of ten, but about one magnetic run in fifty ended in another state."}, "notes": ["The moments are spins alone, and a site's is that within a sphere whose radius is about 0.4 of its atom's shortest bond.", "A label such as O1 counts that element's sites, in the structure's order.", "The values with spin–orbit coupling rest on a further run, with no atom moved and the spins started along c. All the others leave it out.", "In our tests on oxides, the gap in r²SCAN with a U missed measured ones by 0.5 eV on average, and was about as often too wide as too narrow."], "caution": "Some of these results are doubtful; see the notes after them.", "values": {"magnetic_order": "antiferromagnetic", "kind_of_order_is_decided_in_this_method": false, "net_moment_μB_per_formula_unit": 0.0, "site_moments_μB": {"Ni": [1.32, -1.32], "Fe": [3.9, -3.9], "O1": [0.04, -0.04]}, "with_spin_orbit": {"sizes_of_spin_moments_μB": {"Ni": 1.32, "Fe": 3.9}}, "without_it_on_the_same_k_points": {"sizes_of_spin_moments_μB": {"Ni": 1.32, "Fe": 3.9}}, "list_of_orders": [{"order": "parallel spins", "energy_meV_per_magnetic_atom": 0}, {"order": "the ground state's order (spins opposed in none of the Fe–Ni pairs at 2.98 Å, half at 3.58 Å, all of the Ni–Ni pairs at 4.59 Å and all of the Fe–Ni pairs at 6.03 Å)", "energy_meV_per_magnetic_atom": 9.5}, {"order": "spins opposed in none of the Fe–Ni pairs at 2.98 Å, half at 3.58 Å, all of the Ni–Ni pairs at 4.59 Å and none of the Fe–Ni pairs at 6.03 Å", "energy_meV_per_magnetic_atom": 12.1}, {"order": "spins opposed in all of the Fe–Ni pairs at 2.98 Å, none at 3.58 Å, none of the Ni–Ni pairs at 4.59 Å and all of the Fe–Ni pairs at 6.03 Å", "energy_meV_per_magnetic_atom": 19.4}]}, "structure": {"cell": {"a": 4.607, "c": 8.942}, "sites": [["Ni", "2a", 0, 0, 0], ["Fe", "2a", 0, 0, 0.3323], ["Te", "2a", 0, 0, 0.665], ["O", "4c", 0.1914, 0.1914, 0.5043], ["O", "4c", 0.1893, 0.1893, 0.8325], ["O", "4c", 0.1991, 0.1991, 0.1667]], "relaxed_in": "r²SCAN+U (U = 2.4 eV on Ni and 2.5 eV on Fe)", "starting_structure": "a calculated one from the Alexandria database"}, "ground_state": {"method": "r²SCAN+U", "program": "dft", "energy_above_hull_meV_per_atom": 49}, "notes_on_the_results": {"notes": ["The lowest orders lie so close that the rougher and the final runs rank them differently, so the kind of order isn't decided.", "By their coarse meshes of k-points, the list's energies can be several meV off.", "Spins are parallel out to 2.97 Å, and opposed in half of the Fe–Ni pairs at 3.59 Å and in all of the Fe–Fe pairs at 4.61 Å.", "This is the lowest state found from 16 collinear starts. The list's distances and energies, per Ni or Fe atom, are from rougher runs with fewer k-points, on the structure relaxed from parallel spins. With the two compared states relaxed and with the full k-points, this state lies 1.9 meV per Ni or Fe atom below parallel spins. The list leaves out further states, from +12.5 up.", "The electrons with a U may settle in several states, and this is the lowest that a search found in this cell.", "The ground state's band edges weren't searched for again with spin–orbit coupling, so its gap with that may be too wide."]}}